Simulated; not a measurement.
{"formula": "Rb2CdThSe4", "space_group": "P2/m", "property": "relaxed structure and formation energy", "method": {"name": "r²SCAN+rVV10", "program": "our DFT code"}, "notes": ["A learned potential took the relaxation's first steps, and DFT finished it. No distortion of lower symmetry was looked for, except any that an order of spins or orbitals brings, so the crystal may be unstable against one.", "The values with spin–orbit coupling rest on a further run, with no atom moved. All the others leave it out. In our tests on ThN and ThTe, the coupling raised the formation energy by 0.01 eV per atom in our DFT code, but by 0.06 and 0.03 in VASP.", "The hull is built from a list of measured and predicted phases of these elements, in the same method. Most of those were relaxed by a learned potential and then loosely by DFT, which in a few left the potential's cell as it was.", "In our tests the cohesive energies of Th to Cm missed by up to 1 eV per atom.", "A label such as Rb1 counts that element's sites, in the structure's order.", "The formation energy is relative to bcc Rb, hcp Cd, fcc Th and trigonal Se.", "Our list of phases has no other structure of this formula, so none was compared.", "Thorium has no stable isotope, so this crystal is radioactive.", "The gap in r²SCAN+rVV10 is typically 20 to 30% too narrow, by our tests."], "values": {"formation_energy_eV_per_atom": -1.513, "energy_above_hull_meV_per_atom": 40, "cohesive_energy_eV_per_atom": 4.03, "band_gap_eV": 1.97, "gap_is_direct": false, "least_direct_gap_eV": 2.24, "density_g_per_cm3": 5.58, "volume_Å3_per_atom": 30.91, "magnetic_order": "none", "formation_energy_with_spin_orbit_eV_per_atom": -1.512, "band_gap_with_spin_orbit_eV": 1.96, "least_direct_gap_with_spin_orbit_eV": 2.23, "dimensions_of_bonding": 3, "is_polar": false, "nearest_neighbours_Å": {"Cd–Se": 2.87, "Th–Se": 2.92, "Rb–Se": 3.36}, "neighbours": {"Rb1": "6 Se (4 at 3.38 and 2 at 3.48 Å) [RbSe₆ octahedron, angles 77 to 103°]", "Rb2": "6 Se (2 at 3.36 and 4 at 3.45 Å) [RbSe₆ octahedron, angles 76 to 104°]", "Cd": "6 Se (4 at 2.87 and 2 at 3.02 Å) [CdSe₆ octahedron, angles 83 to 97°]", "Th": "6 Se at 2.92 Å [ThSe₆ octahedron, angles 86 to 94°]", "Se1": "2 Cd at 2.87 Å, 1 Th at 2.92 Å and 3 Rb (2 at 3.45 and 1 at 3.48 Å)", "Se2": "2 Th at 2.92 Å, 1 Cd at 3.02 Å and 3 Rb (1 at 3.36 and 2 at 3.38 Å)"}, "lowest_mixture_of_other_formulas": [{"formula": "Rb2ThSe3", "space_group": "C2/m", "share_of_atoms": 0.75, "formation_energy_eV_per_atom": -1.828, "structure_is_from": "Alexandria"}, {"formula": "CdSe", "space_group": "P6_3mc", "share_of_atoms": 0.25, "formation_energy_eV_per_atom": -0.726, "structure_is_from": "the Materials Project"}], "energy_above_that_mixture_meV_per_atom": 40}, "structure": {"cell": {"a": 7.281, "b": 4.284, "c": 8.358, "beta": 108.44}, "sites": [["Rb", "1a", 0, 0, 0], ["Rb", "1e", 0.5, 0.5, 0], ["Cd", "1f", 0, 0.5, 0.5], ["Th", "1g", 0.5, 0, 0.5], ["Se", "2m", 0.2275, 0, 0.6916], ["Se", "2n", 0.2721, 0.5, 0.2925]], "relaxed_in": "r²SCAN+rVV10", "before_relaxation": {"source": "a calculated one from the Alexandria database", "space_group": "P2/m", "cell": {"a": 7.483, "b": 4.314, "c": 8.461, "beta": 108.78}, "sites": [["Rb", "1a", 0, 0, 0], ["Rb", "1e", 0.5, 0.5, 0], ["Cd", "1f", 0, 0.5, 0.5], ["Th", "1g", 0.5, 0, 0.5], ["Se", "2m", 0.2281, 0, 0.6867], ["Se", "2n", 0.2798, 0.5, 0.2927]]}}, "notes_on_the_results": {"notes": ["Through its 6 Se, Cd shares edges with 2 Cd and 4 Th. Through its 6 Se, Th shares edges with 4 Cd and 2 Th. That count leaves out Rb.", "No moments survive from a start with parallel spins.", "The band gap is indirect, from the zone-boundary point k = (0.5, 0, 0) to Γ. The least direct gap lies at the zone-boundary point k = (0.5, 0, −0.5). Here k is in the reciprocal axes of the conventional cell."], "on_the_method": {"known_error": "On compounds with a large volume per atom in our tests, it missed measured formation enthalpies by 0.06 eV per atom and volumes by 1.7% on average. Its competing phases and elements may have used any of our builds. Put on one zero, their energies agreed within 0.13 meV per atom in nine of ten, but about one magnetic run in fifty ended in another state."}}, "run_times": {"relaxation_and_ground_state": ["The learned potential PET-MAD, first guess at the structure, which DFT may not use (8 atoms): 13 s on 4 vCPUs (AMD EPYC).", "Our DFT code, r²SCAN+rVV10 single point, 3 runs (8 atoms): from 5 s (32 k-points) to 25 s (160 k-points) on 4 vCPUs, summing to 51 s.", "Our DFT code, r²SCAN+rVV10 relaxation (8 atoms, 36 k-points, 6 steps): 31 s on 4 vCPUs (Intel Xeon).", "Our DFT code, r²SCAN+rVV10 single point with band energies (8 atoms, 36 k-points, bands at 101 k-points): 8 s on 16 vCPUs (Intel Xeon).", "Our DFT code, r²SCAN+rVV10 single point with band energies, 2 runs (8 atoms, 36 k-points): 13 s (bands at 10 k-points) and 17 s (bands at 35 k-points) on 4 vCPUs (Intel Xeon).", "Our DFT code, r²SCAN+rVV10+SOC single point with band energies (8 atoms, 32 k-points, bands at 12 k-points): 14 s on 16 vCPUs (Intel Xeon).", "Together these used 14 vCPU-minutes."]}}